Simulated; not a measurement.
{"formula": "NbS2", "space_group": "P6_3/mmc", "property": "band gap", "method": {"name": "HSE06, without phonons or spin–orbit coupling", "program": "dft", "known_error": "In our tests HSE06 left no gap in two magnets that are measured to have one of about 1 eV or more."}, "notes": ["The calculation keeps the crystal's symmetry, so it could miss a gap that needs orbitals or charges to order, or atoms to pair.", "Spin–orbit coupling, which is left out, can open a gap in a partly filled 4d or 5d shell.", "An atomic sphere holds only a third to three quarters of a 4d or 5d ion's spin.", "The remaining notes are on the crystal's structure and ground state.", "A crystal with this formula and space group has been made, but this one began from another, predicted structure, and needn't have the same arrangement of atoms.", "r²SCAN+rVV10 can give a metal moments that are too large, or that the real one lacks, and can choose the wrong order."], "caution": "The crystal's structure or ground state is in some doubt; see the notes after the results.", "structure": {"cell": {"a": 3.358, "c": 23.802}, "sites": [["Nb", "2a", 0, 0, 0], ["Nb", "2b", 0, 0, 0.25], ["S", "4f", "1/3", "2/3", 0.0644], ["S", "4f", "1/3", "2/3", 0.6849]], "relaxed_in": "r²SCAN+rVV10", "starting_structure": "a guess, made by putting other elements into a known structure and scaling its cell"}, "values": {"band_gap_eV": 0.0, "sizes_of_the_largest_moments_within_atomic_spheres_μB": {"Nb": 0.45}}, "measured": ["Measured on NbS2 (2H, P63/mmc): band gap 0 eV (a metal, no gap).", "Measured on NbS2 (phase not stated): band gap 0 eV (a metal, no gap)."], "ground_state": {"method": "r²SCAN+rVV10", "program": "dft", "energy_above_hull_meV_per_atom": 17, "band_gap_eV": 0.0, "magnetic_order": "antiferromagnetic"}, "notes_on_the_results": {"notes": ["The remaining notes are on the crystal's structure and ground state.", "The crystal lies 17 meV per atom above another structure of this formula, one from the Materials Project in space group P6_3/mmc too but with its atoms arranged differently.", "In its magnetic order, a distortion shifts atoms by up to 0.01 Å, which is averaged out in the structure that is given."]}, "run_times": {"this_property": ["HSE06 single point with band energies, 2 runs (48 atoms, 10 k-points, bands at 11 k-points, spin-polarised): 6.2 to 7.9 min each on 32 vCPUs (Intel Xeon).", "PBEsol+U single point, 6 runs (48 atoms, 6 k-points, spin-polarised): 23 to 55 s each on 4 vCPUs (Intel Xeon), summing to 3.3 min.", "PBEsol+U search for the lowest filling of the orbitals (48 atoms, 6 k-points, spin-polarised, light settings): 14 min on 16 vCPUs (Intel Xeon).", "Together these used 11 vCPU-hours."]}}